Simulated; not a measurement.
{"formula": "NdOCl", "space_group": "P4/nmm", "property": "point defect", "of": {"defect": "Zr on Nd's site"}, "method": {"name": "HSE06 supercell at one k-point, with the atoms held where r²SCAN left them after a search in PBEsol, and corrected for its size", "program": "VASP 6.6.1, with our DFT code for the band gap and the permittivities, and pydefect 0.10.1 for the correction"}, "notes": ["Charges from +1 to −3 were calculated, in a supercell of 48 atoms whose images lie 10.6 Å apart. There, at one mean-value k-point, away from Γ, VASP relaxed 18 defect structures with PBEsol, and then, with r²SCAN, the best at each charge that the defect held. A relaxation stops, often at its first step in the second functional, once it is predicted to gain under 4 meV more in the first or 8 meV in the second, and that gain is counted. One that runs out of steps may have up to 50 meV left. The size correction (after Kumagai and Oba) uses a static permittivity of 10.1 to 15.4 by axis.", "VASP then ran HSE06 on four of the defect's structures and on the perfect cell, with the atoms held. Those are the states that were stable in r²SCAN or might become so, with any other spin that lay lowest in PBEsol but that neither of the two could hold, and the hybrid hasn't tested any other charge. The valence-band top is the perfect cell's highest level, moved by r²SCAN's step from its k-point to the true top, and the gap of 6.1 eV is HSE06's by our DFT code. The 4f electrons of Nd are held in the core, so any band edge, level or trapping that they would bring is left out.", "Where Zr has a partly filled d or f shell, its levels are less sure, since its structures and spins come from semilocal functionals, and a hybrid too can misplace such a shell.", "Each charge's spin was chosen at a k-point that splits degenerate levels, and in PBEsol unless another came close there, so a higher one may be the true one. Only the nearest neighbours are listed, so longer bonds may be left out.", "The remaining notes are on the crystal's structure and ground state.", "Nd is calculated as trivalent, with its 4f electrons held in the core, so their moment and levels are left out. Its PAW file is pslibrary's, regenerated with an added f projector that was set by agreement with VASP.", "The gap in r²SCAN is usually too narrow, but the 4f levels that are left out, above all Pr's and Tb's, can really lie inside a wide gap, and make the real one narrower still."], "caution": "Some of these results are doubtful; see the notes after them.", "values": {"host_band_gap_eV": 6.07, "stable_charges": [1, 0, -1], "transition_levels": [{"charges": "+1/0", "above_valence_band_eV": 4.45, "below_conduction_band_eV": 1.61}, {"charges": "0/-1", "above_valence_band_eV": 6.04, "below_conduction_band_eV": 0.03}]}, "structure": {"origin_choice": 2, "cell": {"a": 4.051, "c": 6.805}, "sites": [["Nd", "2c", 0.25, 0.25, 0.1739], ["O", "2a", 0.75, 0.25, 0], ["Cl", "2c", 0.25, 0.25, 0.6284]], "relaxed_in": "r²SCAN", "starting_structure": "a measured one from the Crystallography Open Database"}, "ground_state": {"method": "r²SCAN", "program": "our DFT code", "energy_above_hull_meV_per_atom": 0, "magnetic_order_without_4f_moments": "none"}, "notes_on_the_results": {"notes": ["As the Fermi level rises through the gap, the defect's charge goes from +1 to 0, then −1. (+1/0) lies 4.45 eV above the valence-band top and 1.61 eV below the conduction-band bottom. (0/−1) lies 6.04 eV above the valence-band top and 0.03 eV below the conduction-band bottom.", "Counting from the valence-band top, the study from r²SCAN's energies, in the same gap, has (+1/0) at 4.59 eV.", "At a charge of +1, it has 4 O at 2.06 Å and 4 Cl at 3.26 to 3.31 Å, where Nd had 4 O at 2.35 Å and 5 Cl at 3.09 to 3.16 Å (of which 1 Cl is now 3.42 Å away), and lies 0.3 Å off the site. At a charge of 0, with one unpaired electron and 89% of the atoms' spin on one Zr, it has 4 O at 2.10 Å, where Nd had 4 O at 2.35 Å and 5 Cl at 3.09 to 3.16 Å (of which 5 Cl are now 3.43 to 3.73 Å away), and lies 0.5 Å off the site. At a charge of −1, it has 4 O at 2.10 Å, where Nd had 4 O at 2.35 Å and 5 Cl at 3.09 to 3.16 Å (of which 5 Cl are now 3.58 to 3.86 Å away), and lies 0.6 Å off the site.", "The level (0/−1) lies so near the conduction-band bottom that the charge −1 may not be stable. HSE06 often makes so wide a gap too narrow, by a few tenths of an eV or, in the widest, by over 2 eV, so levels may lie further from one edge or both than is given, and one just inside the true gap may be missed."], "on_the_method": {"known_error": "Twenty donors' levels were 0.13 eV from measured ones on average, but the eight deeper than 0.1 eV were 0.3 off and the worst 1.2."}}, "run_times": {"this_property": ["Our DFT code, r²SCAN single point (6 atoms, 96 k-points): 6 s on 4 vCPUs (AMD EPYC).", "Our DFT code, HSE06 single point with band energies (6 atoms, 75 k-points, bands at 5 k-points): 35 s on 16 vCPUs (AMD EPYC).", "Our DFT code, r²SCAN single point with band energies (6 atoms, 245 k-points, bands at 4 k-points): 8 s on 4 vCPUs (AMD EPYC).", "Our DFT code, r²SCAN DFPT Γ-point phonons, permittivity and Born charges with their ground state (6 atoms, 96 k-points, 384-point k-mesh for the field's response in a reduced basis, 864-point k-mesh for the sum of the electric susceptibility): 1.7 min on 4 vCPUs (Intel Xeon 6975P-C).", "pydefect, finite-size charge corrections, 23 runs: 2 to 3 s each on 4 vCPUs, summing to 49 s.", "Its runs, timed or not, include those on the perfect crystal, and the semilocal search for the defect's structures."]}}